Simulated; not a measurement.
{"material": "amorphous C₄₅H₂₉Si₂₆ at 1.862 g/cm³", "family": "covalent amorphous films", "design": {"base": "C", "second": "H", "second_percent": 29, "third": "Si", "third_percent": 26, "fourth": null, "fourth_percent": 0, "packing": 77}, "nominal_atomic_percent": {"C": 45.0, "H": 29.0, "Si": 26.0}, "method": "One cell of this glass, which learned potentials quenched from the melt and DFT then relaxed. One cell's values scatter about the glass's. Springs hindered gas molecules from forming while it was hot, and where there is Si they also hinder any O from bonding to C or H. The density is an input. So fast a quench leaves far more dangling bonds than a real film has, and the composition may really crystallise or unmix. VASP then calculated the cells in r²SCAN+rVV10 at one k-point, without spin. A cell counts as relaxed if no force is over 0.15 eV/Å. A learned potential proposes how the ions follow a strain or a field, and directions in which it slides are pinned. That can leave one cell's modulus a fifth too high. The moduli are Voigt's averages, an upper bound. Neighbours are counted within 0.4 Å of the sum of their covalent radii but not across four-membered rings, and their means are over the atoms other than hydrogen. The mean bond length averages each kind of bond's median, and leaves out bonds to hydrogen. The formation energy is from the elements' crystals and molecules, whose runs had their own cutoff and k-meshes, with no correction. The electrons' responses are plain r²SCAN's. The spectrum is of independent electrons on a finer mesh, with the empty bands raised by HSE06's shift. The index is at 633 nm, from ε∞ in a finite field, with that spectrum's dispersion. A defect's absorption can pull a cell's index below √ε∞.", "check_against_measurements": {"summary": "Against measurements on deposited films, at their measured densities, this method's mean error, and its root-mean-square error in a change, were: Young's modulus 15% high and 31% (9 cases, and 4 with no value); index 31% high and 76% (10 cases, and 7 with no value); dielectric constant κ 4% low and 23% (13 cases, and 1 with no value). Over amorphous materials of all sorts, they were 1% high and 2% for 50 bond lengths, and 1% high and 13% for 53 coordination numbers. The index did no better than predicting no change. No formation energy or thermal conductivity was compared.", "properties": {"Young's modulus": {"bar": "missed, with an error in a change of 31%, against a bar of 22% and 143% for predicting no change", "least_change_taken_as_resolved": "37%"}, "dielectric constant κ": {"bar": "missed, with an error in a change of 23%, against a bar of 15% and 40% for predicting no change", "least_change_taken_as_resolved": "27%"}, "mean bond length": {"bar": "missed, with an error in a change of 2.7% among films, against a bar of 2% and 22% for predicting no change", "least_change_taken_as_resolved": "4%"}, "mean coordination number": {"bar": "missed, with an error in a change of 13% (15% among films), against a bar of 10% and 69% for predicting no change", "least_change_taken_as_resolved": "17%"}}, "failed": {"refractive index": "an error in a change of 76%, against a bar of 3.5% and 18% for predicting no change"}}, "atoms_in_the_cell": {"C": 56, "H": 36, "Si": 33}, "density_g_per_cm3": 1.862, "youngs_modulus_gpa": 112.144, "mean_coordination": 3.91, "mean_bond_length_angstrom": 1.856, "formation_energy_ev_per_atom": 0.126, "pressure_gpa": -2.653, "bulk_modulus_gpa": 59.833, "shear_modulus_gpa": 47.214, "failures": [], "structure_from_the_learned_potential": {"cubic_cell_side_angstrom": 11.341, "positions_angstrom": {"C": [[3.087, 4.071, 7.19], [1.364, 8.141, 7.753], [5.531, 2.684, 4.019], [5.848, 7.436, 4.402], [10.205, 5.733, 2.44], [8.044, 2.709, 5.586], [4.338, 11.058, 3.301], [5.088, 0.46, 6.088], [10.802, 2.553, 2.35], [9.449, 9.87, 2.864], [2.934, 7.996, 1.435], [2.876, 7.818, 3.051], [2.252, 4.855, 1.425], [4.586, 6.62, 9.369], [9.552, 4.41, 7.566], [0.061, 9.213, 11.25], [1.836, 0.376, 2.099], [5.047, 6.5, 1.677], [3.573, 6.772, 6.33], [0.744, 6.427, 5.207], [2.365, 0.797, 7.282], [6.002, 4.887, 6.295], [6.278, 10.906, 5.879], [10.747, 3.723, 4.765], [3.437, 2.783, 2.559], [2.907, 3.453, 1.264], [5.297, 8.715, 10.702], [8.283, 9.729, 3.918], [6.525, 7.703, 7.196], [10.197, 8.307, 0.2], [3.496, 6.361, 10.167], [7.951, 7.267, 2.259], [2.216, 6.773, 9.578], [7.145, 5.879, 10.995], [10.783, 7.099, 2.92], [5.181, 1.871, 6.804], [10.985, 9.064, 5.217], [5.677, 10.682, 3.062], [1.559, 5.001, 2.824], [0.083, 0.684, 4.417], [8.261, 1.805, 4.291], [2.278, 4.3, 3.997], [8.706, 6.066, 5.088], [2.712, 10.263, 10.742], [4.473, 9.522, 7.878], [1.68, 4.663, 7.104], [2.243, 7.966, 8.888], [3.815, 4.766, 4.121], [2.361, 2.781, 3.688], [7.313, 7.371, 8.486], [7.557, 4.421, 2.401], [1.455, 10.296, 2.451], [5.963, 9.54, 2.183], [2.833, 1.927, 4.899], [4.554, 3.626, 3.256], [2.43, 10.161, 5.417]], "H": [[7.791, 6.39, 8.412], [1.349, 6.116, 9.569], [1.453, 4.912, 0.669], [5.309, 8.175, 5.008], [8.136, 8.069, 8.659], [10.238, 9.606, 5.808], [10.057, 5.694, 1.353], [7.032, 1.857, 1.783], [1.982, 10.858, 10.189], [8.359, 2.157, 6.482], [10.127, 3.548, 7.907], [8.293, 4.125, 1.633], [6.121, 4.871, 7.389], [5.889, 9.641, 10.693], [9.193, 10.639, 2.125], [2.156, 2.79, 0.813], [7.255, 10.069, 8.279], [4.442, 0.915, 0.786], [6.81, 4.93, 10.563], [3.545, 4.27, 8.168], [5.117, 4.126, 2.47], [8.614, 4.414, 8.123], [3.434, 10.963, 11.161], [3.723, 3.487, 0.533], [1.84, 0.729, 8.231], [10.098, 5.317, 7.828], [0.301, 9.111, 10.189], [9.361, 8.627, 10.909], [5.536, 1.787, 7.838], [8.679, 9.361, 4.864], [1.012, 4.332, 7.899], [10.431, 7.288, 11.216], [6.755, 9.842, 1.483], [8.215, 5.964, 10.797], [10.459, 2.246, 1.369], [11.081, 10.259, 0.023]], "Si": [[6.215, 3.107, 5.744], [10.14, 2.024, 4.07], [8.546, 5.78, 3.233], [0.984, 1.656, 2.98], [1.823, 6.604, 6.739], [3.707, 9.144, 9.558], [7.116, 2.676, 3.026], [7.259, 11.233, 4.362], [1.746, 9.333, 0.801], [3.321, 2.324, 6.723], [1.634, 0.6, 5.514], [4.595, 7.535, 7.565], [6.283, 9.617, 7.236], [9.229, 4.299, 5.721], [3.419, 6.245, 0.76], [10.469, 7.226, 4.813], [11.158, 10.286, 3.668], [9.604, 8.194, 1.968], [4.377, 6.592, 3.475], [3.552, 0.931, 1.974], [1.286, 6.778, 3.429], [6.865, 6.529, 5.738], [4.816, 8.366, 1.148], [2.836, 9.709, 3.625], [4.164, 5.112, 5.976], [3.627, 10.758, 6.786], [1.192, 9.091, 6.279], [11.135, 4.257, 2.94], [6.792, 5.96, 1.45], [6.213, 7.177, 9.998], [7.0, 8.418, 3.291], [4.46, 1.153, 4.49], [0.964, 4.568, 5.379]]}}, "structure_relaxed_by_dft": {"cubic_cell_side_angstrom": 11.341, "positions_angstrom": {"C": [[3.087, 4.07, 7.202], [1.351, 8.134, 7.77], [5.515, 2.692, 4.013], [5.853, 7.44, 4.402], [10.194, 5.725, 2.409], [8.041, 2.706, 5.56], [4.338, 11.066, 3.283], [5.09, 0.442, 6.082], [10.81, 2.527, 2.332], [9.457, 9.885, 2.848], [2.949, 8.0, 1.456], [2.867, 7.83, 3.058], [2.244, 4.86, 1.424], [4.563, 6.694, 9.365], [9.54, 4.378, 7.556], [0.085, 9.233, 11.253], [1.859, 0.359, 2.169], [5.052, 6.513, 1.696], [3.536, 6.778, 6.334], [0.717, 6.408, 5.214], [2.374, 0.778, 7.306], [6.002, 4.893, 6.285], [6.275, 10.9, 5.847], [10.72, 3.719, 4.737], [3.431, 2.802, 2.555], [2.889, 3.455, 1.256], [5.309, 8.737, 10.713], [8.299, 9.736, 3.92], [6.532, 7.692, 7.184], [10.22, 8.32, 0.184], [3.477, 6.362, 10.184], [7.951, 7.271, 2.251], [2.207, 6.808, 9.651], [7.125, 5.879, 10.992], [10.766, 7.1, 2.912], [5.19, 1.876, 6.808], [10.991, 9.048, 5.217], [5.711, 10.706, 3.071], [1.562, 5.001, 2.823], [0.082, 0.685, 4.444], [8.238, 1.79, 4.252], [2.28, 4.303, 3.998], [8.708, 6.077, 5.088], [2.744, 10.251, 10.72], [4.502, 9.509, 7.863], [1.661, 4.639, 7.12], [2.256, 7.977, 8.885], [3.813, 4.765, 4.123], [2.371, 2.79, 3.695], [7.311, 7.343, 8.481], [7.534, 4.428, 2.414], [1.469, 10.342, 2.447], [5.99, 9.564, 2.19], [2.818, 1.918, 4.919], [4.546, 3.647, 3.252], [2.432, 10.152, 5.408]], "H": [[7.72, 6.324, 8.416], [1.282, 6.242, 9.774], [1.442, 4.931, 0.664], [5.32, 8.162, 5.036], [8.189, 7.984, 8.634], [10.264, 9.602, 5.834], [10.021, 5.705, 1.321], [6.989, 1.854, 1.753], [1.993, 10.829, 10.165], [8.371, 2.154, 6.457], [10.113, 3.503, 7.881], [8.286, 4.131, 1.655], [6.129, 4.881, 7.384], [5.893, 9.674, 10.721], [9.201, 10.666, 2.115], [2.138, 2.785, 0.804], [7.308, 10.09, 8.237], [4.404, 0.934, 0.71], [6.766, 4.935, 10.556], [3.541, 4.27, 8.187], [5.11, 4.149, 2.461], [8.591, 4.371, 8.105], [3.456, 10.972, 11.127], [3.71, 3.489, 0.524], [1.879, 0.728, 8.275], [10.087, 5.283, 7.847], [0.35, 9.135, 10.192], [9.391, 8.637, 10.873], [5.552, 1.776, 7.843], [8.694, 9.399, 4.882], [1.006, 4.311, 7.931], [10.462, 7.298, 11.201], [6.796, 9.837, 1.484], [8.201, 5.948, 10.786], [10.453, 2.21, 1.352], [11.119, 10.287, 0.034]], "Si": [[6.216, 3.112, 5.745], [10.114, 2.018, 4.07], [8.55, 5.789, 3.233], [0.964, 1.677, 3.047], [1.779, 6.57, 6.768], [3.739, 9.121, 9.548], [7.09, 2.678, 3.001], [7.266, 11.253, 4.319], [1.797, 9.31, 0.765], [3.318, 2.32, 6.735], [1.634, 0.578, 5.549], [4.58, 7.546, 7.564], [6.303, 9.6, 7.231], [9.218, 4.306, 5.708], [3.43, 6.233, 0.767], [10.444, 7.212, 4.815], [11.138, 10.286, 3.696], [9.608, 8.197, 1.953], [4.375, 6.599, 3.487], [3.627, 0.952, 1.973], [1.264, 6.776, 3.434], [6.877, 6.53, 5.733], [4.838, 8.372, 1.166], [2.892, 9.685, 3.647], [4.163, 5.117, 5.983], [3.637, 10.745, 6.799], [1.209, 9.051, 6.254], [11.134, 4.258, 2.92], [6.793, 5.964, 1.45], [6.213, 7.194, 10.001], [7.014, 8.421, 3.301], [4.456, 1.169, 4.497], [0.948, 4.55, 5.375]]}}, "run_times": ["melt and quenches on learned NEPs in LAMMPS, and an anneal on PET-MAD-S 1.6, 6 runs (123 to 125 atoms): 5,979 to 8,429 s each on 4 vCPUs (AMD EPYC).", "r²SCAN+rVV10 relaxation in VASP, 6 runs (123 to 125 atoms): 333 to 1,004 s each on 16 vCPUs (AMD EPYC, Intel Xeon).", "r²SCAN response to a field in VASP, 3 runs (124 to 125 atoms): 605 to 2,212 s each on 16 vCPUs (AMD EPYC, Intel Xeon).", "r²SCAN response to a field in VASP (again, by damped steps, as the Born charges had missed their sum rule), 3 runs (124 to 125 atoms): 5,018 to 11,010 s each on 16 vCPUs (AMD EPYC).", "r²SCAN+rVV10 force constants in VASP, 3 runs (124 to 125 atoms): 824 to 1,303 s each on 16 vCPUs (AMD EPYC).", "r²SCAN+rVV10 elastic constants in VASP, 3 runs (124 to 125 atoms): 1,211 to 2,147 s each on 16 vCPUs (AMD EPYC, Intel Xeon).", "HSE06 levels in VASP, 4 runs (124 to 125 atoms): 114 to 627 s each on 16 vCPUs (AMD EPYC, Intel Xeon).", "r²SCAN optical spectrum in VASP, 4 runs (124 to 125 atoms): 486 to 907 s each on 16 vCPUs (AMD EPYC, Intel Xeon).", "r²SCAN response to a field in VASP, with no result: 58 s on 16 vCPUs (Intel Xeon).", "r²SCAN+rVV10 elastic constants in VASP, with no result, 3 runs: 320 to 1,501 s each on 16 vCPUs (AMD EPYC, Intel Xeon)."]}